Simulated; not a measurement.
{"formula": "Mn5Ga3", "space_group": "Cmmm", "property": "plasma frequency and Fermi velocity", "method": {"name": "r²SCAN", "program": "The DFT code and BoltzTraP2 26.3.1", "known_error": "In our tests on 28 metals, its plasma frequencies missed the measured ones by 13% in the median and were mostly too high, most of all in the magnets Fe and FeSn, at 1.7 and 2.6 times the measured."}, "notes": ["BoltzTraP2 interpolated the bands from 1050 irreducible k-points. The sums over the Fermi surface are at 300 K, without spin–orbit coupling. The plasma frequency is Drude's, unscreened. All electrons are taken to have one mean free path λ, which isn't calculated. Correlations that make electrons heavier are left out.", "These are the figures of the magnetic order that is given, and can change much with that order.", "The remaining notes are on the crystal's structure and ground state.", "A non-collinear magnetic order, of which none was calculated, may be lower.", "r²SCAN can give a metal moments that are too large, or that the real one lacks, and can choose the wrong order.", "r²SCAN's large moments on Mn made several metals' volumes over 5% too large in our tests."], "caution": "The crystal's structure or ground state is in some doubt; see the notes after the results.", "structure": {"cell": {"a": 7.321, "b": 7.878, "c": 3.927}, "sites": [["Mn", "2a", 0, 0, 0], ["Mn", "4e", 0.25, 0.25, 0], ["Mn", "4h", 0.2567, 0, 0.5], ["Ga", "2b", 0.5, 0, 0], ["Ga", "4j", 0, 0.2375, 0.5]], "relaxed_in": "r²SCAN", "starting_structure": "a calculated one from the Alexandria database"}, "values": {"plasma_frequency_eV": 2.7, "rms_fermi_velocity_1e5_m_per_s": 2.59, "resistivity_times_mean_free_path_1e-16_ohm_m2": 19.1, "lowest_plasma_frequency_eV": 2.29, "highest_plasma_frequency_eV": 3.31, "resistivity_times_mean_free_path_along_best_axis_1e-16_ohm_m2": 13.2, "resistivity_times_mean_free_path_along_worst_axis_1e-16_ohm_m2": 26.1}, "ground_state": {"method": "r²SCAN", "program": "dft", "energy_above_hull_meV_per_atom": 25, "magnetic_order": "antiferromagnetic"}, "notes_on_the_results": {"notes": ["The plasma frequency is 3.31 eV along a, 2.38 along b and 2.29 along c, with a root mean square of 2.70. On their own k-mesh, these sums have 0.59 states per eV and atom at the Fermi level.", "The resistivity times λ is 13.2 × 10⁻¹⁶ Ω m² along a, 23.2 along c and 26.1 along b, with a harmonic mean of 19.1.", "The remaining notes are on the crystal's structure and ground state.", "In its magnetic order, a distortion shifts atoms by up to 0.09 Å, which is averaged out in the structure that is given."]}, "run_times": {"this_property": ["r²SCAN single point with band energies, 9 runs (16 atoms, 400 k-points, spin-polarised): from 40 s (bands at 72 k-points) to 1.8 min (bands at 405 k-points) on 16 vCPUs (AMD EPYC), summing to 13 min.", "BoltzTraP2, band interpolation and Boltzmann transport, 4 runs (16 atoms, 20 bands): from 4 s (72 irreducible k-points) to 11 s (1,050 irreducible k-points) on 4 vCPUs, summing to 28 s.", "Together these used 3.6 vCPU-hours."]}}